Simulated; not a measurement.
{"formula": "Ca6Pd3Ag", "space_group": "P2_1/m", "property": "orbital make-up of the electronic states", "method": {"name": "r²SCAN, with Löwdin's projections of the states", "program": "our DFT code", "known_error": "In our tests on 61 crystals, our DFT code and VASP agreed within 0.05 eV on a centre and 1 point on a share nine times in ten, but another choice of orbitals often changes a share by 10 to 60% of itself, and typically moves a centre by 0.1 eV, or by 0.3 for an early metal's d and 0.7 for a metal's p."}, "notes": ["Our DFT code projects the states on free atoms' orbitals, made orthogonal by Löwdin's method, and our own script averages over energy, so counts and shares are approximate.", "A shell's centre is the mean energy of the middle 80% of its filled states, over all its element's atoms, and its marks are the means around their 10% and 90% points. Its count includes its share of the bonds, so a formally empty shell has one too.", "Energies are from the Fermi level, and states are counted down to −12 eV. A shell may have gaps between its marks, so its centre is a mean and needn't be a level. Weight in a distant band can pull a mark far out, and the centre too.", "Densities of states are of both spins, and are converged to about 5%, except beside narrow peaks and in dips. Those at the Fermi level are averaged over about 0.1 eV, so beside a steep edge they take in its tail.", "The empty d shell of Ca is projected on for the shares, and not for the counts.", "The d shell of Ca is wide enough to take in part of the neighbours' states, so its weight at the Fermi level can be too high."], "caution": "Some of these results are doubtful; see the notes after them.", "values": {"filled_shells": {"Pd 4d": {"electrons_per_atom": 9.7, "centre_eV": -2.88, "lower_mark_eV": -3.4, "upper_mark_eV": -2.2}, "Ag 4d": {"electrons_per_atom": 9.9, "centre_eV": -5.21, "lower_mark_eV": -5.3, "upper_mark_eV": -5.0}}, "states_at_the_fermi_level_per_eV_per_atom": 0.53, "mean_states_per_eV_per_atom_in_ranges_from_the_fermi_level": {"−1.5 to 0 eV": 0.4, "−0.3 to 0 eV": 0.47, "0 to 0.3 eV": 0.53, "0 to 1.5 eV": 0.7}, "shares_at_the_fermi_level_percent": {"Ca 3d": 49, "Pd 4d": 5, "Ag 4d": 1, "the rest": 46}, "states_at_the_fermi_level_per_eV_per_atom_of_its_element": {"Ca 3d": 0.43, "Pd 4d": 0.086, "Ag 4d": 0.03}}, "structure": {"cell": {"a": 10.823, "b": 4.236, "c": 13.025, "beta": 110.7}, "sites": [["Ca", "2e", 0.018, 0.25, 0.3907], ["Ca", "2e", 0.0715, 0.25, 0.9098], ["Ca", "2e", 0.3848, 0.25, 0.5688], ["Ca", "2e", 0.6581, 0.25, 0.1952], ["Ca", "2e", 0.66, 0.25, 0.9052], ["Ca", "2e", 0.7605, 0.25, 0.6783], ["Pd", "2e", 0.1448, 0.25, 0.1586], ["Pd", "2e", 0.408, 0.25, 0.9692], ["Pd", "2e", 0.8051, 0.25, 0.4711], ["Ag", "2e", 0.4204, 0.25, 0.2875]], "relaxed_in": "r²SCAN", "starting_structure": "a calculated one from the Alexandria database"}, "ground_state": {"method": "r²SCAN", "program": "our DFT code", "energy_above_hull_meV_per_atom": 81, "magnetic_order": "none"}, "notes_on_the_results": {"notes": ["Within 1.5 eV of the Fermi level the density of states, per eV and atom and averaged over about 0.1 eV, is highest (1.10) at the upper end of that range. Within 1.5 eV of the Fermi level it is lowest (0.32) at the lower end of that range.", "The rest of the states lies in shells that aren't named, such as most elements' outer s, or in no orbital, as between the atoms. At the Fermi level it is so large that the named shells are a poor description. Most metals' empty p shells aren't projected on, so their neighbours' counts and shares take in part of that weight."]}, "run_times": {"this_property": ["Our DFT code, r²SCAN single point with density of states, 2 runs (20 atoms, 108 k-points, 672-point k-mesh for the density of states): 2.8 to 3.6 min each on 16 vCPUs (Intel Xeon).", "Of these, the runs added for the analysis of the shells (methods run: r²SCAN) used 57 vCPU-minutes.", "Of these, the runs added for the analysis of the Fermi level (methods run: r²SCAN) used 45 vCPU-minutes.", "A calculation may also rest on runs that weren't added for it."]}}